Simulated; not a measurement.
{"material": "Os(0001) on Ca-ended CaTiO₃(010) (orthorhombic perovskite structure)", "family": "metal films on oxides and halides", "design": {"metal": "Os(0001)", "substrate": "CaTiO3(010):Ca"}, "interface": "Os(0001) on Ca-ended CaTiO₃(010) (orthorhombic perovskite structure)", "metal_structure": "hcp", "model": "A clean film on a clean face, at 0 K. It is strained to a common cell with at least six of its atoms to a layer, and never to a smaller one or a multiple of that, even where the two lattices match, so it usually meets the face at many different sites. The work of adhesion is the work to part them, or twice the metal's surface energy if that is less. The contact angle follows from it by the Young–Dupré equation.", "method": "r²SCAN+rVV10 with PAW at 450 eV, in the DFT code. The learned potential PET-MAD searched for the face's reconstruction and the film's placing, and DFT relaxed the lowest that it found, with the ceramic's lower half held and the film's outer layers rigid. There is no dipole correction. Each material's crystal and surface energy, and an insulator's band edges, were calculated once beforehand, and aren't among this design's timed runs.", "check_against_measurements": {"summary": "The work of adhesion was compared with published wetting, mostly read at second hand (Harding 1970, Ogino 1973, Li 1992, Gladkikh 2015, and others). Nearly all is of liquid drops, whose works were divided by 0.78, the median ratio of the liquids' measured tensions to the calculated surface energies. On 46 pairs, changes were 0.73 J/m² off, against 0.84 for predicting none, but changes of substrate alone were no better than predicting none, and Fe, Co and Ni on silica came out about 1 J/m² too low. So the least change is supported only for a change of metal. A single contact angle, fitted to all pairs, does better, at 0.60. Pairs that reacted in the laboratory were left out, though some are allowed here, such as Ti on MgO. The angle was not scored, and the height and the barrier are unchecked. Three pairs that were found later, on Y₂O₃ and BaTiO₃, were missed by 0.4 to 0.6 J/m², and leave those figures nearly as they are. Only 16 of the listed crystals were compared, so the rest are unchecked, as are films of Sb, Bi and compounds.", "properties": {"work of adhesion": {"bar": "missed, with an error in a change of 0.73 J/m² where at most 0.45 was allowed, and 73% of signs right where 80% were needed", "least_change_taken_as_resolved": "0.8 J/m²"}}, "failed": {"a work of adhesion's change between two substrates": "an error in a change of 0.68 J/m², against a bar of 0.45 and 0.60 for predicting no change"}}, "warnings": ["This face's ending names its highest atoms, or an ionic crystal's highest cation, which needn't make up its whole outer plane.", "There is no Hubbard U, and no spin unless the metal is a magnet, so electrons that pass to the oxide's cations are poorly described."], "caution": "Some of these results are doubtful; see the notes after them.", "work_of_adhesion_J_per_m2": 1.07, "work_to_part_J_per_m2": 1.07, "work_to_part_before_sides_relax_J_per_m2": 1.67, "work_to_part_by_PET_MAD_J_per_m2": 0.69, "given_back_as_sides_relax_J_per_m2": {"film": 0.34, "ceramic": 0.27}, "contact_angle_degrees": 135, "metal_surface_energy_J_per_m2": 3.64, "ceramic_surface_energy_mean_of_both_faces_J_per_m2": 1.47, "first_layer_above_highest_ceramic_atom_angstrom": 2.5, "first_layer_to_nearest_ceramic_atom": {"Os–Ca": {"least_angstrom": 3.06, "mean_angstrom": 3.36, "film_atoms": 14, "film_atoms_near_the_least": 7, "near_means_within_angstrom": 0.35}, "Os–O": {"least_angstrom": 1.85, "mean_angstrom": 3.23, "film_atoms": 14, "film_atoms_near_the_least": 1, "near_means_within_angstrom": 0.35}, "Os–Ti": {"least_angstrom": 4.19, "mean_angstrom": 4.93, "film_atoms": 14, "film_atoms_near_the_least": 1, "near_means_within_angstrom": 0.35}}, "in_the_top_angstrom_of_a_cell_of_the_bare_face": "2 O and 2 Ca", "area_angstrom2": 87.2, "film_principal_strains": [0.0238, -0.0572], "angle_as_laid_between_film_shortest_in_plane_bond_and_face_shortest_repeat_degrees": 0.0, "k_mesh": [5, 2, 1], "electron_barrier_with_HSE06_edges_eV": 1.66, "ceramic_HSE06_gap_on_its_mesh_eV": 3.94, "barrier_range_over_the_middle_atoms_eV": 0.93, "barrier_definition": "The bulk's HSE06 conduction edge, lined up on the electrostatic potential at the slab's middle atoms, less the slab's r²SCAN+rVV10 Fermi level. The range is the span of those atoms' line-ups. That span is between single sites of a thin, relaxed slab, and isn't the mean's error. In 173 test designs the innermost atoms alone moved the mean by at most about 0.25 eV.", "bulk_HSE06_and_r2SCAN_edges_seconds_on_16_CPUs": 83, "crystals": ["CaTiO₃ is indexed in Pnma, with a = 5.435 Å, b = 7.608 Å, c = 5.350 Å, as DFT relaxed it. It started from the Crystallography Open Database's entry 1567488, which PET-MAD relaxed first."], "structure_relaxed_by_PET_MAD": {"cell_angstrom": [[5.35, 0.0, 0.0], [0.0, 16.304, 0.0], [0.0, 0.0, 34.072]], "elements": ["Ca", "Ca", "Ca", "Ca", "Ca", "Ca", "O", "O", "O", "O", "O", "O", "O", "O", "O", "O", "O", "O", "Ti", "Ti", "Ti", "Ti", "Ti", "Ti", "O", "O", "O", "O", "O", "O", "Ca", "Ca", "Ca", "Ca", "Ca", "Ca", "O", "O", "O", "O", "O", "O", "O", "O", "O", "O", "O", "O", "Ti", "Ti", "Ti", "Ti", "Ti", "Ti", "O", "O", "O", "O", "O", "O", "Ca", "Ca", "Ca", "Ca", "Ca", "Ca", "O", "O", "O", "O", "O", "O", "O", "O", "O", "O", "O", "O", "Ti", "Ti", "Ti", "Ti", "Ti", "Ti", "O", "O", "O", "O", "O", "O", "Ca", "Ca", "Ca", "Ca", "Ca", "Ca", "O", "O", "O", "O", "O", "O", "O", "O", "O", "O", "O", "O", "Ti", "Ti", "Ti", "Ti", "Ti", "Ti", "O", "O", "O", "O", "O", "O", "Os", "Os", "Os", "Os", "Os", "Os", "Os", "Os", "Os", "Os", "Os", "Os", "Os", "Os", "Os", "Os", "Os", "Os", "Os", "Os", "Os", "Os", "Os", "Os", "Os", "Os", "Os", "Os", "Os", "Os", "Os", "Os", "Os", "Os", "Os", "Os", "Os", "Os", "Os", "Os", "Os", "Os", "Os", "Os", "Os", "Os", "Os", "Os", "Os", "Os", "Os", "Os", "Os", "Os", "Os", "Os"], "positions_angstrom": [[2.721, 16.109, 19.038], [2.686, 5.176, 19.066], [2.661, 10.596, 19.009], [5.303, 13.464, 19.031], [5.326, 2.417, 19.062], [5.33, 7.862, 19.084], [3.029, 13.771, 19.101], [3.063, 2.846, 19.094], [3.068, 8.262, 19.128], [4.974, 10.948, 19.388], [4.998, 0.024, 19.078], [4.93, 5.577, 19.1], [1.521, 12.006, 17.604], [1.574, 1.126, 17.514], [1.575, 6.564, 17.531], [1.095, 14.702, 17.453], [1.072, 3.834, 17.538], [1.083, 9.308, 17.603], [2.672, 13.572, 17.316], [2.685, 2.693, 17.301], [2.704, 8.092, 17.332], [-0.015, 16.276, 17.265], [-0.033, 5.384, 17.311], [0.031, 10.835, 17.147], [3.769, 15.176, 16.894], [3.75, 4.339, 16.92], [3.771, 9.804, 17.001], [4.259, 12.45, 17.036], [4.254, 1.602, 16.946], [4.253, 7.063, 16.927], [2.735, 11.071, 15.272], [2.71, 0.236, 15.301], [2.705, 5.663, 15.304], [5.305, 13.82, 15.312], [5.31, 2.942, 15.31], [5.323, 8.324, 15.279], [2.278, 13.416, 15.292], [2.27, 2.615, 15.284], [2.282, 8.087, 15.305], [0.404, 16.201, 15.272], [0.394, 5.341, 15.29], [0.408, 10.752, 15.351], [4.254, 12.42, 13.708], [4.234, 1.571, 13.695], [4.223, 7.007, 13.691], [3.783, 15.147, 13.703], [3.786, 4.295, 13.693], [3.816, 9.723, 13.698], [0.01, 0.031, 13.427], [0.005, 5.434, 13.433], [-0.002, 10.885, 13.357], [2.655, 13.617, 13.443], [2.661, 2.736, 13.432], [2.666, 8.151, 13.436], [1.114, 14.7, 13.096], [1.111, 3.853, 13.088], [1.117, 9.294, 13.099], [1.56, 11.975, 13.092], [1.557, 1.128, 13.083], [1.555, 6.581, 13.099], [2.629, 16.075, 11.477], [2.629, 5.206, 11.477], [2.629, 10.641, 11.477], [0.046, 13.358, 11.477], [0.046, 2.489, 11.477], [0.046, 7.923, 11.477], [3.089, 13.689, 11.477], [3.089, 2.82, 11.477], [3.089, 8.255, 11.477], [4.937, 10.972, 11.477], [4.937, 0.103, 11.477], [4.937, 5.537, 11.477], [1.546, 12.044, 9.913], [1.546, 1.175, 9.913], [1.546, 6.61, 9.913], [1.13, 14.761, 9.913], [1.13, 3.892, 9.913], [1.13, 9.327, 9.913], [2.69, 13.517, 9.607], [2.69, 2.648, 9.607], [2.69, 8.082, 9.607], [5.336, 16.234, 9.607], [5.336, 5.365, 9.607], [5.336, 10.8, 9.607], [3.802, 15.179, 9.255], [3.802, 4.309, 9.255], [3.802, 9.744, 9.255], [4.225, 12.461, 9.255], [4.225, 1.592, 9.255], [4.225, 7.027, 9.255], [2.77, 11.042, 7.539], [2.77, 0.173, 7.539], [2.77, 5.608, 7.539], [5.256, 13.76, 7.539], [5.256, 2.89, 7.539], [5.256, 8.325, 7.539], [2.238, 13.508, 7.677], [2.238, 2.638, 7.677], [2.238, 8.073, 7.677], [0.438, 16.225, 7.677], [0.438, 5.356, 7.677], [0.438, 10.79, 7.677], [4.143, 12.295, 6.039], [4.143, 1.426, 6.039], [4.143, 6.86, 6.039], [3.884, 15.012, 6.039], [3.884, 4.143, 6.039], [3.884, 9.578, 6.039], [0.102, 0.08, 5.876], [0.102, 5.515, 5.876], [0.102, 10.95, 5.876], [2.575, 13.667, 5.876], [2.575, 2.798, 5.876], [2.575, 8.232, 5.876], [1.167, 14.751, 5.5], [1.167, 3.882, 5.5], [1.167, 9.316, 5.5], [1.509, 12.033, 5.5], [1.509, 1.164, 5.5], [1.509, 6.599, 5.5], [4.12, 1.43, 22.106], [6.779, 1.372, 22.08], [5.64, 3.72, 22.08], [4.484, 6.046, 22.042], [8.297, 3.767, 22.073], [7.148, 6.186, 22.072], [5.895, 8.523, 22.116], [5.132, 10.883, 21.253], [8.631, 8.391, 22.025], [7.633, 10.753, 22.077], [6.427, 13.042, 22.09], [5.31, 15.405, 22.072], [9.106, 12.947, 22.096], [7.973, 15.334, 22.1], [5.432, 0.636, 24.207], [8.103, 0.613, 24.205], [6.955, 2.956, 24.2], [5.81, 5.3, 24.198], [4.278, 2.978, 24.207], [8.476, 5.31, 24.166], [7.316, 7.647, 24.203], [6.202, 9.994, 24.236], [4.61, 7.599, 24.17], [8.901, 9.944, 24.236], [7.736, 12.268, 24.225], [6.594, 14.616, 24.217], [5.051, 12.256, 24.214], [9.287, 14.605, 24.213], [4.138, 1.415, 26.416], [6.813, 1.415, 26.416], [5.667, 3.744, 26.416], [4.52, 6.073, 26.416], [8.342, 3.744, 26.416], [7.195, 6.073, 26.416], [6.049, 8.402, 26.416], [4.902, 10.731, 26.416], [8.724, 8.402, 26.416], [7.578, 10.731, 26.416], [6.431, 13.06, 26.416], [5.284, 15.39, 26.416], [9.106, 13.06, 26.416], [7.96, 15.39, 26.416], [5.412, 0.638, 28.572], [8.087, 0.638, 28.572], [6.941, 2.968, 28.572], [5.794, 5.297, 28.572], [4.265, 2.968, 28.572], [8.469, 5.297, 28.572], [7.323, 7.626, 28.572], [6.176, 9.955, 28.572], [4.648, 7.626, 28.572], [8.852, 9.955, 28.572], [7.705, 12.284, 28.572], [6.558, 14.613, 28.572], [5.03, 12.284, 28.572], [9.234, 14.613, 28.572]]}, "structure_relaxed_by_DFT": {"cell_angstrom": [[5.35, 0.0, 0.0], [0.0, 16.304, 0.0], [0.0, 0.0, 34.072]], "elements": ["Ca", "Ca", "Ca", "Ca", "Ca", "Ca", "O", "O", "O", "O", "O", "O", "O", "O", "O", "O", "O", "O", "Ti", "Ti", "Ti", "Ti", "Ti", "Ti", "O", "O", "O", "O", "O", "O", "Ca", "Ca", "Ca", "Ca", "Ca", "Ca", "O", "O", "O", "O", "O", "O", "O", "O", "O", "O", "O", "O", "Ti", "Ti", "Ti", "Ti", "Ti", "Ti", "O", "O", "O", "O", "O", "O", "Ca", "Ca", "Ca", "Ca", "Ca", "Ca", "O", "O", "O", "O", "O", "O", "O", "O", "O", "O", "O", "O", "Ti", "Ti", "Ti", "Ti", "Ti", "Ti", "O", "O", "O", "O", "O", "O", "Ca", "Ca", "Ca", "Ca", "Ca", "Ca", "O", "O", "O", "O", "O", "O", "O", "O", "O", "O", "O", "O", "Ti", "Ti", "Ti", "Ti", "Ti", "Ti", "O", "O", "O", "O", "O", "O", "Os", "Os", "Os", "Os", "Os", "Os", "Os", "Os", "Os", "Os", "Os", "Os", "Os", "Os", "Os", "Os", "Os", "Os", "Os", "Os", "Os", "Os", "Os", "Os", "Os", "Os", "Os", "Os", "Os", "Os", "Os", "Os", "Os", "Os", "Os", "Os", "Os", "Os", "Os", "Os", "Os", "Os", "Os", "Os", "Os", "Os", "Os", "Os", "Os", "Os", "Os", "Os", "Os", "Os", "Os", "Os"], "positions_angstrom": [[2.719, 16.081, 18.965], [2.692, 5.204, 18.988], [2.66, 10.623, 18.957], [5.316, 13.456, 18.951], [5.319, 2.446, 18.988], [5.325, 7.888, 19.002], [3.062, 13.734, 19.064], [3.056, 2.883, 19.084], [3.069, 8.287, 19.153], [4.947, 10.943, 19.433], [4.997, 0.029, 19.068], [4.939, 5.596, 19.104], [1.495, 12.023, 17.59], [1.571, 1.143, 17.494], [1.568, 6.594, 17.506], [1.116, 14.724, 17.431], [1.076, 3.856, 17.505], [1.099, 9.335, 17.59], [2.68, 13.57, 17.268], [2.682, 2.7, 17.275], [2.701, 8.114, 17.31], [-0.01, 16.281, 17.239], [-0.032, 5.397, 17.286], [0.043, 10.842, 17.092], [3.779, 15.179, 16.87], [3.757, 4.356, 16.906], [3.789, 9.803, 16.991], [4.249, 12.437, 16.982], [4.249, 1.613, 16.933], [4.246, 7.076, 16.928], [2.754, 11.073, 15.24], [2.71, 0.253, 15.276], [2.7, 5.681, 15.285], [5.311, 13.842, 15.276], [5.311, 2.96, 15.29], [5.33, 8.311, 15.256], [2.274, 13.415, 15.285], [2.272, 2.634, 15.283], [2.292, 8.113, 15.313], [0.406, 16.22, 15.269], [0.389, 5.372, 15.292], [0.435, 10.742, 15.323], [4.257, 12.43, 13.707], [4.236, 1.585, 13.694], [4.222, 7.016, 13.685], [3.786, 15.158, 13.702], [3.785, 4.307, 13.693], [3.824, 9.729, 13.689], [0.006, 0.027, 13.404], [-0.002, 5.431, 13.408], [0.002, 10.877, 13.33], [2.666, 13.608, 13.416], [2.668, 2.733, 13.41], [2.676, 8.152, 13.41], [1.114, 14.707, 13.099], [1.108, 3.858, 13.09], [1.124, 9.298, 13.086], [1.565, 11.983, 13.08], [1.562, 1.134, 13.081], [1.557, 6.586, 13.104], [2.629, 16.075, 11.477], [2.629, 5.206, 11.477], [2.629, 10.641, 11.477], [0.046, 13.358, 11.477], [0.046, 2.489, 11.477], [0.046, 7.923, 11.477], [3.089, 13.689, 11.477], [3.089, 2.82, 11.477], [3.089, 8.255, 11.477], [4.937, 10.972, 11.477], [4.937, 0.103, 11.477], [4.937, 5.537, 11.477], [1.546, 12.044, 9.913], [1.546, 1.175, 9.913], [1.546, 6.61, 9.913], [1.13, 14.761, 9.913], [1.13, 3.892, 9.913], [1.13, 9.327, 9.913], [2.69, 13.517, 9.607], [2.69, 2.648, 9.607], [2.69, 8.082, 9.607], [5.336, 16.234, 9.607], [5.336, 5.365, 9.607], [5.336, 10.8, 9.607], [3.802, 15.179, 9.255], [3.802, 4.309, 9.255], [3.802, 9.744, 9.255], [4.225, 12.461, 9.255], [4.225, 1.592, 9.255], [4.225, 7.027, 9.255], [2.77, 11.042, 7.539], [2.77, 0.173, 7.539], [2.77, 5.608, 7.539], [5.256, 13.76, 7.539], [5.256, 2.89, 7.539], [5.256, 8.325, 7.539], [2.238, 13.508, 7.677], [2.238, 2.638, 7.677], [2.238, 8.073, 7.677], [0.438, 16.225, 7.677], [0.438, 5.356, 7.677], [0.438, 10.79, 7.677], [4.143, 12.295, 6.039], [4.143, 1.426, 6.039], [4.143, 6.86, 6.039], [3.884, 15.012, 6.039], [3.884, 4.143, 6.039], [3.884, 9.578, 6.039], [0.102, 0.08, 5.876], [0.102, 5.515, 5.876], [0.102, 10.95, 5.876], [2.575, 13.667, 5.876], [2.575, 2.798, 5.876], [2.575, 8.232, 5.876], [1.167, 14.751, 5.5], [1.167, 3.882, 5.5], [1.167, 9.316, 5.5], [1.509, 12.033, 5.5], [1.509, 1.164, 5.5], [1.509, 6.599, 5.5], [4.12, 1.396, 22.008], [6.807, 1.381, 21.995], [5.625, 3.689, 22.004], [4.525, 6.039, 21.928], [8.291, 3.72, 21.969], [7.175, 6.134, 21.973], [5.9, 8.463, 22.013], [5.16, 10.87, 21.274], [8.633, 8.349, 21.887], [7.59, 10.724, 21.991], [6.444, 13.044, 21.986], [5.307, 15.391, 21.973], [9.083, 12.964, 21.997], [7.956, 15.34, 22.015], [5.43, 0.62, 24.1], [8.102, 0.604, 24.11], [6.935, 2.942, 24.09], [5.816, 5.288, 24.099], [4.262, 2.95, 24.1], [8.476, 5.295, 24.064], [7.296, 7.616, 24.07], [6.19, 9.976, 24.126], [4.602, 7.588, 24.056], [8.886, 9.923, 24.129], [7.724, 12.236, 24.114], [6.584, 14.592, 24.096], [5.063, 12.255, 24.11], [9.267, 14.591, 24.096], [4.121, 1.405, 26.268], [6.797, 1.405, 26.268], [5.65, 3.734, 26.268], [4.504, 6.063, 26.268], [8.325, 3.734, 26.268], [7.179, 6.063, 26.268], [6.032, 8.392, 26.268], [4.886, 10.721, 26.268], [8.708, 8.392, 26.268], [7.561, 10.721, 26.268], [6.414, 13.05, 26.268], [5.268, 15.38, 26.268], [9.09, 13.05, 26.268], [7.943, 15.38, 26.268], [5.395, 0.628, 28.423], [8.07, 0.628, 28.423], [6.924, 2.957, 28.423], [5.778, 5.286, 28.423], [4.249, 2.957, 28.423], [8.453, 5.286, 28.423], [7.306, 7.616, 28.423], [6.16, 9.945, 28.423], [4.631, 7.616, 28.423], [8.835, 9.945, 28.423], [7.688, 12.274, 28.423], [6.542, 14.603, 28.423], [5.013, 12.274, 28.423], [9.217, 14.603, 28.423]]}, "notes_on_the_results": {"warnings": ["The ceramic's top, from which the height is taken, is at its highest O, and 0.33 Å above the bare face's. Of the atoms in its outer 1 Å, 1 of 6 O has risen by 0.34 Å and 1 of 6 Ca has risen by 0.10 Å. The rest have kept their heights within 0.1 Å."]}, "run_times": ["search of a film's placings with PET-MAD (176 atoms): 170 s on 16 vCPUs (AMD EPYC).", "r²SCAN+rVV10 relaxation of a slab, 5 runs (56 to 176 atoms): 68 to 951 s each on 16 vCPUs (AMD EPYC).", "r²SCAN+rVV10 levels of a slab (176 atoms): 310 s on 16 vCPUs (Intel Xeon)."]}